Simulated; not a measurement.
{"formula": "C2H2KN5O2", "space_group": "P2_1/c", "property": "effective masses", "method": {"name": "r²SCAN+rVV10 without spin–orbit coupling or phonons, as the bare bands' conductivity masses, averaged over each edge's carriers at 300 K", "program": "The DFT code and BoltzTraP2 26.3.1"}, "notes": ["A carrier's mass is the harmonic mean over directions.", "The distance to the next band is the least at one k-point, among the states within 0.1 eV of the edge.", "A density-of-states mass gives the effective density of states at 300 K, and can lie under the conductivity mass where a band isn't parabolic.", "Values are capped at 50 mₑ. A heavier mass is only rough, and the interpolation's noise can make it far too light.", "Coordinates of k are in the reciprocal axes of the conventional cell.", "The remaining notes are on the crystal's structure and ground state.", "The gap in r²SCAN+rVV10 is typically 20 to 30% too narrow, by our tests."], "caution": "Some of these results are doubtful; see the notes after them.", "structure": {"cell": {"a": 7.431, "b": 4.899, "c": 16.551, "beta": 108.48}, "sites": [["K", "4e", 0.2436, 0.0874, 0.2487], ["C", "4e", 0.2247, 0.0479, 0.5439], ["C", "4e", 0.394, 0.6808, 0.5777], ["O", "4e", 0.0504, 0.5291, 0.4153], ["O", "4e", 0.1578, 0.5961, 0.3084], ["N", "4e", 0.164, 0.6407, 0.3844], ["N", "4e", 0.2704, 0.0183, 0.6267], ["N", "4e", 0.2996, 0.6864, 0.9266], ["N", "4e", 0.2991, 0.6602, 0.0104], ["N", "4e", 0.3782, 0.7163, 0.1482], ["H", "4e", 0.1418, 0.2114, 0.5062], ["H", "4e", 0.4697, 0.4966, 0.5724]], "relaxed_in": "r²SCAN+rVV10", "starting_structure": "a measured one from the Crystallography Open Database"}, "values": {"electron_mass_mₑ": 21, "electron_masses_by_direction_mₑ": {"along b": 8.2, "along a": "over 50", "normal to the ab plane": "over 50"}, "electron_density_of_states_mass_mₑ": 19, "effective_density_of_conduction_states_at_300_K_per_cm3": 2.1e+21, "conduction_bottom_at": "zone-boundary point k = (0, 0.5, 0)", "distance_to_the_next_conduction_band_eV": 0.0, "hole_mass_mₑ": 31, "hole_masses_by_direction_mₑ": {"along b": 14, "along a": "over 50", "normal to the ab plane": "over 50"}, "hole_density_of_states_mass_mₑ": 20, "effective_density_of_valence_states_at_300_K_per_cm3": 2.2e+21, "valence_top_at": "near k = (0.5, 0.44, −0.09)", "distance_to_the_next_valence_band_eV": 0.0}, "ground_state": {"method": "r²SCAN+rVV10", "program": "dft", "energy_above_hull_meV_per_atom": 560, "magnetic_order": "none"}, "notes_on_the_results": {"notes": ["Electrons, whose edge lies at the zone-boundary point k = (0, 0.5, 0): 8.18 mₑ along b, 56 along a and 380 normal to the ab plane, with a harmonic mean of 21.0. Their density-of-states mass, with all bands and valleys, is 19.0 mₑ. Two bands meet at the edge.", "The valence band comes within 0.02 eV of its top at the zone-boundary point k = (0, 0.5, 0) too.", "Holes, whose edge lies at a point near k = (0.5, 0.44, −0.09): 14.1 mₑ along b, 66 along a and 110 normal to the ab plane, with a harmonic mean of 31.4. Their band comes within 0.02 eV of that edge at the zone-boundary point k = (0, 0.5, 0), where the gap counts as direct. Their density-of-states mass, with all bands and valleys, is 19.6 mₑ. At the edge's own wavevector, the next band lies 0.01 eV lower. Among the states within 0.1 eV of the edge, that vertical distance falls to zero.", "The remaining notes are on the crystal's structure and ground state.", "Its volume ends 6% smaller and its cell's a ends 7% shorter than in the measured structure from which it began."], "on_the_method": {"known_error": "We have no test on bands as narrow as its electrons' and holes', whose masses depend strongly on the functional, and whose real carriers often hop as small polarons."}}, "run_times": {"this_property": ["r²SCAN+rVV10 single point with band energies, 5 runs (48 atoms, 18 k-points): from 8 s (bands at 2 k-points) to 95 s (bands at 320 k-points) on 16 vCPUs (AMD EPYC), summing to 4.0 min.", "BoltzTraP2, band interpolation and Boltzmann transport (48 atoms, 14 bands, 81 irreducible k-points): 4 s on 4 vCPUs (Intel Xeon).", "Together these used 64 vCPU-minutes."]}}